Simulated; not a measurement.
{"series": "Core levels after adsorption of H2S on the bare (100) faces of cubic nitrides and carbides", "what_changes": "the compound", "about": "These values are gathered from the members' own records, and the series may have further members that aren't given here. A pair of members is compared in the methods that have both. The methods disagree on it if two put it in opposite orders, each by more than any stated margin, and it's otherwise too close to tell if one is within that margin. Signs are counted likewise. A percentage is null where the mean size is within the margin. Agreement between methods doesn't show that they're right.", "quantities": [{"quantity": "S 2p3/2 binding energy from the Fermi level, in eV", "methods_and_checks": ["Plane-wave PAW DFT in VASP 6.6.1, as the difference of total energies with and without a core hole, corrected on a surface for the hole's periodic images. Each functional takes the same structure, which r²SCAN+rVV10 in our DFT code relaxed, mostly from a learned potential's proposal. Each element's binding energies are tied to one measured line, so the functionals' agreement on their size shows little, and it's their changes between members that test them. The runs have a frozen core, and on our test molecules r²SCAN's 2p shifts of Al, Si, P and S were on average 6 to 7% larger than all-electron PySCF's, by up to 0.6 eV, and some metals' were off by as large a share or more. A small shift whose initial- and final-state parts nearly cancel can be off by a larger one. A member with unlike atoms of an element gives the sort that its note names. Unless the quantity names an element, that atom can be of another element from one member to the next, as the one that binds comes first. Outside metals each face has its own zero, its vacuum level, so a change of binding energy between faces includes that of their potentials, and spectra wouldn't show it as it stands. Members can differ in their site and coverage, and their own records have the known errors."], "members": [{"member": "bare TiN(100)", "note": "2p3/2 of S in H2S, bonded to 2 H, and to Ti of the surface; its sort is unchecked against measurements", "r²SCAN": 164.67, "RPBE": 164.52, "PBEsol": 164.57}, {"member": "bare cubic TaN(100), distorted", "note": "2p3/2 of S in H2S, bonded to 2 H, and to Ta of the surface; its own record has a doubt; its sort is unchecked against measurements. Here the slab is probably too thin or too distorted, so Ta's lines may be off by 0.8 eV, which can be most of a shift, and others are less sure.", "r²SCAN": 164.49, "RPBE": 164.39, "PBEsol": 164.41}], "agreement": {"margin": 0.1, "all methods": {"on_each_member's_sign": {"agree": 2, "disagree": 0}, "on_each_pair's_order": {"agree": 1, "disagree": 0}}, "RPBE against r²SCAN": {"on_each_member's_sign": {"agree": 2, "disagree": 0}, "on_each_pair's_order": {"agree": 1, "disagree": 0}, "mean_difference": -0.125, "mean_absolute_difference_as_percent_of_the_mean_size": 0.1, "mean_absolute_difference_in_changes_between_members_as_percent_of_their_mean_size": 27.8}, "PBEsol against r²SCAN": {"on_each_member's_sign": {"agree": 2, "disagree": 0}, "on_each_pair's_order": {"agree": 1, "disagree": 0}, "mean_difference": -0.09, "mean_absolute_difference_as_percent_of_the_mean_size": 0.1, "mean_absolute_difference_in_changes_between_members_as_percent_of_their_mean_size": 11.1}}}, {"quantity": "shift from free H2S's S bonded to 2 H, in eV", "methods_and_checks": ["Plane-wave PAW DFT in VASP 6.6.1, as the difference of total energies with and without a core hole, corrected on a surface for the hole's periodic images. Each functional takes the same structure, which r²SCAN+rVV10 in our DFT code relaxed, mostly from a learned potential's proposal. Each element's binding energies are tied to one measured line, so the functionals' agreement on their size shows little, and it's their changes between members that test them. The runs have a frozen core, and on our test molecules r²SCAN's 2p shifts of Al, Si, P and S were on average 6 to 7% larger than all-electron PySCF's, by up to 0.6 eV, and some metals' were off by as large a share or more. A small shift whose initial- and final-state parts nearly cancel can be off by a larger one. A member with unlike atoms of an element gives the sort that its note names. Unless the quantity names an element, that atom can be of another element from one member to the next, as the one that binds comes first. Outside metals each face has its own zero, its vacuum level, so a change of binding energy between faces includes that of their potentials, and spectra wouldn't show it as it stands. Members can differ in their site and coverage, and their own records have the known errors."], "members": [{"member": "bare TiN(100)", "note": "2p3/2 of S in H2S, bonded to 2 H, and to Ti of the surface; counted from free H2S's S bonded to 2 H; its sort is unchecked against measurements", "r²SCAN": -2.82, "RPBE": -3.05, "PBEsol": -2.73}, {"member": "bare cubic TaN(100), distorted", "note": "2p3/2 of S in H2S, bonded to 2 H, and to Ta of the surface; counted from free H2S's S bonded to 2 H; its own record has a doubt; its sort is unchecked against measurements. Here the slab is probably too thin or too distorted, so Ta's lines may be off by 0.8 eV, which can be most of a shift, and others are less sure.", "r²SCAN": -2.43, "RPBE": -2.63, "PBEsol": -2.31}], "agreement": {"margin": 0.1, "all methods": {"on_each_member's_sign": {"agree": 2, "disagree": 0}, "on_each_pair's_order": {"agree": 1, "disagree": 0}}, "RPBE against r²SCAN": {"on_each_member's_sign": {"agree": 2, "disagree": 0}, "on_each_pair's_order": {"agree": 1, "disagree": 0}, "mean_difference": -0.215, "mean_absolute_difference_as_percent_of_the_mean_size": 8.2, "mean_absolute_difference_in_changes_between_members_as_percent_of_their_mean_size": 7.7}, "PBEsol against r²SCAN": {"on_each_member's_sign": {"agree": 2, "disagree": 0}, "on_each_pair's_order": {"agree": 1, "disagree": 0}, "mean_difference": 0.105, "mean_absolute_difference_as_percent_of_the_mean_size": 4.0, "mean_absolute_difference_in_changes_between_members_as_percent_of_their_mean_size": 7.7}}}, {"quantity": "shift from the substrate's own line, of a surface atom that the species has changed, in eV", "methods_and_checks": ["Plane-wave PAW DFT in VASP 6.6.1, as the difference of total energies with and without a core hole, corrected on a surface for the hole's periodic images. Each functional takes the same structure, which r²SCAN+rVV10 in our DFT code relaxed, mostly from a learned potential's proposal. Each element's binding energies are tied to one measured line, so the functionals' agreement on their size shows little, and it's their changes between members that test them. The runs have a frozen core, and on our test molecules r²SCAN's 2p shifts of Al, Si, P and S were on average 6 to 7% larger than all-electron PySCF's, by up to 0.6 eV, and some metals' were off by as large a share or more. A small shift whose initial- and final-state parts nearly cancel can be off by a larger one. A member with unlike atoms of an element gives the sort that its note names. Unless the quantity names an element, that atom can be of another element from one member to the next, as the one that binds comes first. Outside metals each face has its own zero, its vacuum level, so a change of binding energy between faces includes that of their potentials, and spectra wouldn't show it as it stands. Members can differ in their site and coverage, and their own records have the known errors."], "members": [{"member": "bare TiN(100)", "note": "2p3/2 of surface Ti bonded to 5 N, and to S of the species; its sort is unchecked against measurements", "r²SCAN": 0.06, "RPBE": 0.04, "PBEsol": 0.04}, {"member": "bare cubic TaN(100), distorted", "note": "4f7/2 of surface Ta bonded to 5 N, and to S of the species; its own record has a doubt; its sort is unchecked against measurements. Here the slab is probably too thin or too distorted, so Ta's lines may be off by 0.8 eV, which can be most of a shift, and others are less sure.", "r²SCAN": -0.14, "RPBE": -0.16, "PBEsol": -0.16}], "agreement": {"margin": 0.1, "all methods": {"on_each_member's_sign": {"agree": 1, "disagree": 0, "too_close_to_tell": 1}, "on_each_pair's_order": {"agree": 1, "disagree": 0}}, "RPBE against r²SCAN": {"on_each_member's_sign": {"agree": 1, "disagree": 0, "too_close_to_tell": 1}, "on_each_pair's_order": {"agree": 1, "disagree": 0}, "mean_difference": -0.02, "mean_absolute_difference_as_percent_of_the_mean_size": null, "mean_absolute_difference_in_changes_between_members_as_percent_of_their_mean_size": 0.0}, "PBEsol against r²SCAN": {"on_each_member's_sign": {"agree": 1, "disagree": 0, "too_close_to_tell": 1}, "on_each_pair's_order": {"agree": 1, "disagree": 0}, "mean_difference": -0.02, "mean_absolute_difference_as_percent_of_the_mean_size": null, "mean_absolute_difference_in_changes_between_members_as_percent_of_their_mean_size": 0.0}}}]}